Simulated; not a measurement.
{"formula": "Ca3Mg2Ni13", "space_group": "R-3m", "property": "electric field gradients and quadrupole couplings", "method": {"name": "r²SCAN", "program": "our DFT code", "known_error": "In our tests on 74 crystals, none a known magnet or with a U, 83 quadrupole couplings lay typically 10% from the measured ones, but small ones can be far off, and in four salts with nearly degenerate d orbitals Fe's Mössbauer splittings were mostly 1.6 to 3 times too large."}, "notes": ["The gradients are for atoms at rest. Vzz is the tensor's principal value of largest size. A coupling is the size of eQVzz/h, for the isotope's tabulated quadrupole moment Q (Stone, IAEA, INDC(NDS)-0833, 2021). A site's number counts its element's sites in the structure's order.", "The gradient at Ni1, Ni2, Ni3 and Ni4 is less sure than the known error says. In our repeats of gradients over 0.3 × 10²¹ V/m² that passed our other checks, our DFT code's and VASP's sizes differed by over a quarter at 17 of 48 sites of Ni and 12 of 44 of Ir, against 4% of all others.", "The gradients are those of the magnetic state, whose order, uneven filling of the orbitals or slight distortion can give a site a gradient or an asymmetry that the structure's symmetry forbids. Where it makes a site's atoms differ, the largest is given. An NQR line leaves out the hyperfine field of that order, which would split it.", "The remaining notes are on the crystal's structure and ground state.", "r²SCAN can give a metal moments that are too large, or that the real one lacks, and can choose the wrong order."], "structure": {"cell": {"a": 4.893, "c": 35.835}, "sites": [["Ca", "3a", 0, 0, 0], ["Ca", "6c", 0, 0, 0.4571], ["Mg", "6c", 0, 0, 0.0915], ["Ni", "6c", 0, 0, 0.2229], ["Ni", "6c", 0, 0, 0.3342], ["Ni", "9d", 0.5, 0, 0.5], ["Ni", "18h", 0.1654, 0.8346, 0.279]], "relaxed_in": "r²SCAN", "starting_structure": "a calculated one from the Materials Project"}, "values": {"sites": {"Ca1": {"Vzz_1e21_V_per_m2": 2.27, "asymmetry": 0.0, "isotope": "43Ca", "quadrupole_coupling_size_MHz": 2.24, "highest_NQR_line_MHz": 0.481}, "Ca2": {"Vzz_1e21_V_per_m2": 0.71, "asymmetry": 0.0, "isotope": "43Ca", "quadrupole_coupling_size_MHz": 0.702, "highest_NQR_line_MHz": 0.151}, "Mg": {"Vzz_1e21_V_per_m2": 0.62, "asymmetry": 0.0, "Vzz_axis": "along c", "isotope": "25Mg", "quadrupole_coupling_size_MHz": 3.01, "highest_NQR_line_MHz": 0.902}, "Ni1": {"Vzz_1e21_V_per_m2": -1.7, "asymmetry": 0.0, "isotope": "61Ni", "quadrupole_coupling_size_MHz": 6.66, "highest_NQR_line_MHz": 3.33}, "Ni2": {"Vzz_1e21_V_per_m2": 0.55, "asymmetry": 0.0, "isotope": "61Ni", "quadrupole_coupling_size_MHz": 2.14, "highest_NQR_line_MHz": 1.07}, "Ni3": {"Vzz_1e21_V_per_m2": -2.75, "asymmetry": 0.26, "isotope": "61Ni", "quadrupole_coupling_size_MHz": 10.8, "highest_NQR_line_MHz": 5.45}, "Ni4": {"Vzz_1e21_V_per_m2": -1.05, "asymmetry": 0.08, "isotope": "61Ni", "quadrupole_coupling_size_MHz": 4.1, "highest_NQR_line_MHz": 2.05}}}, "ground_state": {"method": "r²SCAN", "program": "our DFT code", "energy_above_hull_meV_per_atom": 19, "magnetic_order": "ferromagnetic"}, "notes_on_the_results": {"notes": ["At Ca1, Ca2, Ni1, Ni2, Ni3 and Ni4, a coarser mesh of k-points may change the gradient by up to a quarter, or by 0.04 × 10²¹ V/m² where it is small."]}, "run_times": {"this_property": ["Our DFT code, r²SCAN single point with electric field gradients, 2 runs (18 atoms, spin-polarised): 69 s (432 k-points) and 2.0 min (784 k-points) on 16 vCPUs (Intel Xeon)."]}}